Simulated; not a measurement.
{"formula": "BaGe7P12", "space_group": "R-3", "property": "surface energy and band edges", "of": {"face": "(1 1 -2 0)", "terminations": ["Ge, with P at 0.42 Å beneath it as cut", "P, with P at 0.62 Å and BaGe at 0.86 Å beneath it as cut"]}, "method": {"name": "r²SCAN on a slab, with HSE06 for the band edges that are marked so", "program": "dft", "known_error": "In our tests on ten faces, ionisation energies were on average 0.4 eV off in HSE06 and 0.8 in r²SCAN, and up to 1.1 and 1.7 too low (MgO), and seven faces' affinities 0.3 and 0.4 eV off on average, and up to 0.9 and 1.2; the surface energy is untested."}, "notes": ["The band edges are the crystal's own, and leave out the face's states in the gap, which either side may hold.", "The cut breaks 7.3 Ge–P (2.30 to 2.56 Å), 5.8 Ba–P (3.54 to 3.74 Å) and 1.5 Ge–Ge (2.45 Å) bonds per nm², for the two new faces together.", "The slab's two sides differ, so its energy and stress are their means, and any pair of numbers is in the order of the terminations.", "The slab is bare and stoichiometric. A learned potential (PET-OMat) chose its cut and starting positions, from which r²SCAN relaxed it, with its middle held. A reconstruction may have been missed.", "The remaining notes are on the crystal's structure and ground state.", "The gap in r²SCAN is typically 20 to 30% too narrow, by our tests."], "caution": "Some of these results are doubtful; see the notes after them.", "values": {"mean_surface_energy_J_per_m2": 0.71, "ionisation_energy_eV": [4.94, 4.91], "electron_affinity_eV": [3.66, 3.63], "ionisation_energy_hse06_eV": [5.07, 5.15], "electron_affinity_hse06_eV": [3.45, 3.54], "empty_surface_states_below_conduction_bottom_eV": 0.59, "mean_tensile_surface_stress_averaged_over_directions_N_per_m": 1.1, "outer_atoms_move_out_from_slab_middle_A": [{"Ge": 0.24}, {"P": -0.14}]}, "structure": {"cell": {"a": 12.728, "c": 9.342}, "sites": [["Ba", "3a", 0, 0, 0], ["Ge", "3b", 0, 0, 0.5], ["Ge", "18f", 0.0296, 0.4284, 0.0461], ["P", "18f", 0.0047, 0.5701, 0.7062], ["P", "18f", 0.067, 0.8945, 0.6815]], "relaxed_in": "r²SCAN", "starting_structure": "a calculated one from the Open Quantum Materials Database", "slab": {"atoms": 60, "thickness_A": 19.1, "surface_cell": {"a": 7.98, "b": 9.34, "gamma": 67.0}}}, "ground_state": {"method": "r²SCAN", "program": "dft", "energy_above_hull_meV_per_atom": 0, "magnetic_order": "none"}, "notes_on_the_results": {"notes": ["Relaxing forms new P–P bonds of 2.30 Å.", "It moves P atoms by up to 1.4 Å, so the values are of a face that has rearranged, and may no longer end as it was cut.", "Another cut of this face gives 0.83 J/m²."]}, "run_times": {"this_property": ["The learned potential PET-OMat, first guess at the structure, which DFT may not use (20 atoms): 8 s on 4 vCPUs (AMD EPYC).", "The learned potential PET-OMat, screening and relaxations of candidate slabs, 3 runs (at most 128 atoms): from 1.7 min (1 face) to 9.1 min (13 faces) on 16 vCPUs, summing to 13 min.", "r²SCAN single point, 26 runs: from 7 s (40 atoms, 4 k-points, cell with vacuum) to 9.2 min (120 atoms, 28 k-points, cell with vacuum) on 16 vCPUs, summing to 51 min.", "r²SCAN single point, 2 runs (20 atoms): 7 s (54 k-points) and 10 s (36 k-points) on 4 vCPUs (AMD EPYC).", "r²SCAN single point, 2 runs (20 atoms): 18 s (36 k-points) and 18 s (72 k-points) on 4 vCPUs (AMD EPYC).", "r²SCAN single point, 3 runs: from 22 s (40 atoms, 9 k-points, cell with vacuum) to 2.4 min (80 atoms, 28 k-points, cell with vacuum) on 16 vCPUs (AMD EPYC), summing to 3.8 min.", "r²SCAN single point (40 atoms, 280 k-points): 6 s on one H100 GPU.", "r²SCAN relaxation in a fixed cell, 3 runs (cell with vacuum): from 29 s (40 atoms, 9 k-points, 7 steps) to 1.9 min (80 atoms, 15 k-points, 5 steps) on 16 vCPUs (AMD EPYC), summing to 3.2 min.", "r²SCAN relaxation in a fixed cell, 12 runs (cell with vacuum): from 53 s (60 atoms, 9 k-points, 8 steps) to 13 min (200 atoms, 8 k-points, 8 steps) on 16 vCPUs, summing to 40 min.", "r²SCAN single point with band energies, 5 runs (cell with vacuum): from 85 s (60 atoms, 12 k-points, bands at 17 k-points) to 17 min (200 atoms, 18 k-points, bands at 10 k-points) on 16 vCPUs (Intel Xeon), summing to 30 min.", "r²SCAN single point with band energies, 2 runs (20 atoms, bands at 1 k-point): 5 s (3×3×3 k-mesh) and 8 s (54 k-points) on 4 vCPUs (AMD EPYC).", "HSE06 single point with band energies (20 atoms, 54 k-points, bands at 3 k-points): 1.7 min on 16 vCPUs (Intel Xeon).", "HSE06 single point, 5 runs (cell with vacuum): from 58 s (40 atoms, 4 k-points) to 18 min (60 atoms, 9 k-points) on 16 vCPUs (Intel Xeon), summing to 44 min.", "HSE06 single point (120 atoms, 6 k-points, cell with vacuum): 14 min on 32 vCPUs (Intel Xeon).", "Together these used 57 vCPU-hours and 6 s of an H100.", "These runs were for 6 cuts of its faces together."]}}